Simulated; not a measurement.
{"step": "SiHCH3* → CH3* + SiH*", "face": "Mo₃Si(110)", "about": "Part of a network of reactions for the thermal atomic layer deposition of Mo3Si on itself. The slab was cut from the crystal at rev-vdW-DF2's lattice (a = 4.891 Å), and is 6.7 Å thick, with its lowest 44% of atoms held and Si outermost. In rev-vdW-DF2 it had the lowest surface energy of 15 endings of 5 low-index faces that aren't polar, each in its smallest cell, at chemical potentials midway between those of the film's equilibria with its two neighbouring solids. In rev-vdW-DF2's tests of this slab with Cl, CO and an adatom, a finer k-mesh than the energies' moved an energy of adsorption by up to 0.008 eV (0.5%), a wider cell (where the site was the same) by 0.005 eV (0.3%), and more held layers by 0.05 eV (3.1%), where the percentages are of those energies' mean size.", "method": "Plane-wave PAW DFT in our DFT code. rev-vdW-DF2 made the structures and vibrations, from starts that learned potentials proposed, and r²SCAN+rVV10, optB88-vdW and RPBE are single points on those structures. optB88-vdW is close kin to rev-vdW-DF2, so their agreement shows little, and RPBE has no dispersion, so it binds large fragments too weakly. A star marks what is adsorbed. Each fragment is alone in its cell on a clean face, where a film that grows is crowded and rough. Energies are electronic, with no zero-point energy unless they say so. The slab is Mo48Si24, with its lowest 32 atoms held, in a cell of 1.35 nm² by 22.5 Å, with a dipole correction. Its k-mesh is 2×2 shifted for structures and 3×3 shifted for energies, which are extrapolated from a Gaussian smearing of 0.2 eV. Each energy had a search for lower electronic states. rev-vdW-DF2's also tested for a magnet, and the other methods have spin only where it found one. Wavenumbers are with the slab held still, so by the reduced mass the stretch of a bond to one of its atoms is too low, by up to about half where that atom is much the lighter. Reactants and products are each at their lowest found, and apart, from runs that aren't among those timed here. Atoms count as bonded within 1.22 times the sum of their covalent radii plus 0.1 Å, and hollows of different stacking aren't told apart.", "search": "The learned potential PET-MAD began 18 scans and 40 guesses with the bonds half made, and refined the lowest, which it also tried at 24 other places. Another learned potential climbed from 32 copies of the lowest tops. DFT tried 3 of the lowest paths, and a lower one may exist. Moves between sites and conformers are taken to be faster than the step. One calculator jumped between all these structures, which is the likely cause of any warning on its trajectory's energy.", "known_errors": ["Against 15 barriers of small molecules on Ru, Rh, Ir and NiAl, derived from measurements (three are those of functionals that match molecular beams, one of them RPBE), the mean absolute error was 0.41 eV (46% of the mean size) in rev-vdW-DF2, 0.50 (55%) in r²SCAN+rVV10, 0.35 (39%) in optB88-vdW and 0.16 (18%) in RPBE. On average rev-vdW-DF2 put the 7 from the gas 0.56 eV (77%) too low, the 5 splittings on the surface 0.29 eV (31%) too low and the 3 recombinations 0.28 eV (22%) too high. In rev-vdW-DF2, 29 differences between them of over 0.2 eV (0.87 on average) were 58% off, and 86% had the right sign. So rev-vdW-DF2 missed our pass mark (0.2 eV and 25%, with differences under 50% off and 85% right in sign). RPBE met it. Trends between faces are barely tested. No measured case had a halogen, a precursor or a large ligand, or was on Mo or a silicide.", "A random 162 steps were searched again on PET-MAD alone, about three times as hard and from another seed. In rev-vdW-DF2 its top was over 0.1 eV lower (about 14% of a typical barrier) in 24, and that much higher in 11. Only 10 of the lower ones were converged saddles that lead to the products, and those were at most 0.5 eV lower.", "As a test of the program alone, VASP made r²SCAN+rVV10 single points on the same structures for 1099 steps of smaller fragments without spin. Its barriers differed from our DFT code's by a mean 0.004 eV (0.6% of their mean size), and by at most 0.03."], "outcome": "The top is a saddle that was converged on DFT's forces, with a negative curvature along its mode. DFT relaxations from its two sides gave the structures before and after it. Those could stop at 0.05 eV/Å, so either may be a shelf and no true minimum.", "top_above_the_reactants_eV": {"rev-vdW-DF2": 1.13, "r²SCAN+rVV10": 1.28, "optB88-vdW": 1.14, "RPBE": 1.26, "range": "0.15 eV, 12% of their mean size (0.15 eV without RPBE)"}, "reaction_energy_eV": {"rev-vdW-DF2": 0.36, "r²SCAN+rVV10": 0.38, "optB88-vdW": 0.34, "RPBE": 0.41, "range": "0.07 eV, 19% of their mean size (0.04 eV without RPBE)", "signs": "agree"}, "rates": {"about": "By transition-state theory, at kT/h over the highest in free energy of the top and the two sides, with no tunnelling, diffusion or count of equivalent paths. Where two fragments meet, a constant is per site, and is to be multiplied by both coverages. The adsorbate's atoms vibrate harmonically on a rigid slab, with imaginary modes and those under 50 cm⁻¹ raised to that, which understates the entropy of what is loosely bound.", "°C": [200, 300, 400], "forward": {"rev-vdW-DF2_zero_point_change_to_the_top_eV": -0.05, "rev-vdW-DF2_prefactor_over_the_top_at_300_°C_per_s": "2.0e+12", "log10_rate_constant_per_s": {"rev-vdW-DF2": [0.8, 2.8, 4.2], "r²SCAN+rVV10": [-0.9, 1.4, 3.1], "optB88-vdW": [0.6, 2.7, 4.2], "RPBE": [-0.7, 1.6, 3.2], "range": [1.7, 1.4, 1.1], "range_without_RPBE": [1.7, 1.4, 1.1]}}, "backward": {"rev-vdW-DF2_zero_point_change_to_the_top_eV": -0.01, "rev-vdW-DF2_prefactor_over_the_top_at_300_°C_per_s": "6.6e+11", "log10_rate_constant_per_s": {"rev-vdW-DF2": [3.8, 5.2, 6.1], "r²SCAN+rVV10": [2.4, 4.0, 5.2], "optB88-vdW": [3.4, 4.9, 5.9], "RPBE": [2.9, 4.4, 5.5], "range": [1.4, 1.2, 0.9], "range_without_RPBE": [1.4, 1.2, 0.9]}}}, "in_rev-vdW-DF2": {"apart": {"SiHCH3*": "Si to 2 Mo and 2 Si; H to 1 Mo", "CH3*": "C to 1 Si", "SiH*": "Si to 2 Mo and 2 Si"}, "along_the_path": {"before": {"eV_against_the_top_on_the_structures_mesh": -1.12, "parting_C1–Si5_Å": 1.88, "bonded": "Si to 2 Mo and 2 Si; H to 1 Mo"}, "top": {"eV_against_the_top_on_the_structures_mesh": 0.0, "parting_C1–Si5_Å": 2.23, "bonded": "C to 1 Si; Si to 2 Mo and 2 Si; H to 1 Mo"}, "after": {"eV_against_the_top_on_the_structures_mesh": -0.56, "parting_C1–Si5_Å": 3.19, "bonded": "C to 1 Si; Si to 2 Mo and 2 Si; H to 1 Mo"}}, "at_the_top": {"bonds_to_the_slab_Å": {"C1–Si(s)": [2.2], "Si5–Si(s)": [2.42, 2.93], "Si5–Mo(s)": [2.56, 2.77], "H6–Mo(s)": [1.92]}, "own_bonds_Å": {"C1–H2": 1.11, "C1–H3": 1.1, "C1–H4": 1.1, "C1–Si5": 2.23, "Si5–H6": 1.64}, "bader_charge_e": -0.42, "bader_charges_e": {"C1": -0.62, "H2": 0.04, "H3": 0.04, "H4": 0.04, "Si5": 0.64, "H6": -0.56}, "work_function_eV": {"clean": 4.7, "with_it": 4.5}, "d_band_centre_of_the_bonded_atoms_when_clean_eV": -0.28, "largest_move_of_a_slab_atom_Å": 0.14, "wavenumbers_cm-1": "209i 112 159 200 208 282 353 651 672 726 1109 1196 1376 1386 1395 2870 2965 3038", "structure_Å": "C1 0.00 0.00 2.23; H2 0.84 0.62 1.86; H3 -0.57 0.68 2.88; H4 0.45 -0.82 2.81; Si5 -1.90 -1.01 1.62; H6 -2.64 0.43 1.39; Si(s) -0.20 -0.27 0.06; Mo(s) -1.81 -2.41 -0.52; Mo(s) -2.67 0.55 -0.53; Si(s) -4.24 -1.62 -0.02"}}, "run_times": ["a search for a fragment's poses with the learned potential PET-MAD (78 atoms): 313 s on 16 vCPUs (AMD EPYC).", "a search for a step's saddles with the learned potential PET-MAD (78 atoms): 1,276 s on 16 vCPUs (Intel Xeon).", "rev-vdW-DF2 search for a saddle and its ends in our DFT code, with the learned potential PET-MAD choosing the steps, 2 runs (78 atoms): 502 to 887 s each on 16 vCPUs (AMD EPYC).", "rev-vdW-DF2 relaxation of a slab in our DFT code (72 atoms): 31 s on 16 vCPUs (AMD EPYC).", "rev-vdW-DF2 single point on a slab in our DFT code, with a search for lower electronic states, 3 runs (72 to 78 atoms): 19 to 381 s each on 16 vCPUs (AMD EPYC).", "r²SCAN+rVV10 single point on a slab in our DFT code, with a search for lower electronic states, 2 runs (72 to 78 atoms): 95 to 245 s each on 16 vCPUs (AMD EPYC).", "optB88-vdW single point on a slab in our DFT code, with a search for lower electronic states, 2 runs (72 to 78 atoms): 30 to 87 s each on 16 vCPUs (AMD EPYC).", "RPBE single point on a slab in our DFT code, with a search for lower electronic states, 2 runs (72 to 78 atoms): 39 to 57 s each on 16 vCPUs (AMD EPYC).", "searches for saddles and their ends with a learned potential, and not DFT (78 atoms): 32 s on one shared H100.", "rev-vdW-DF2 force constants of an adsorbate by finite differences in our DFT code (78 atoms): 718 s on 16 vCPUs (AMD EPYC)."]}